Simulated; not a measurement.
{"material": "amorphous SiO₂/largely crystalline HfO₂ with an oxide layer of 50% Al and 50% Ra", "family": "dipole layers between amorphous silica and largely crystalline hafnia", "design": {"dopant": "Ra", "codopant": "Al", "share": 50}, "added_cations_1e14_per_cm2": {"Al": 3.63, "Ra": 3.63}, "method": "Learned potentials made this structure. NEP89 quenched the two films, and PET-MAD relaxed them, and then, with every mass set to 25 u, melted the middle of the stack at 5000 K, held it at 3200 K for 4.5 ps, cooled it to 1400 K in 9 ps and then to 100 K, and relaxed it. r²SCAN at 500 eV (PAW, Γ point, dipole correction) then relaxed it for up to 12 steps, towards 0.12 eV/Å. Atoms tagged 0 stayed where the potentials put them, and those tagged 2 moved as one body. The undoped stacks' and crystalline oxides' values were calculated beforehand in the DFT code, with the same PAW files. A threshold shift is the vacuum step of a blank, which is the same stack with a layer of HfO₂, less this stack's.", "check_against_measurements": "This method missed its check: for six elements, differences between mean shifts were 0.32 V off, where 0.25 was allowed and predicting no change gives 0.44. That supports a large change's direction, and not its size. The other quantities are unchecked. Measured with Al alone, in other stacks: +40 mV for each 10¹⁴/cm² (Suarez-Segovia et al., IEEE Electron Device Letters), and +0.12 V for 0.56 nm of its oxide (Zheng et al., IEEE Transactions on Electron Devices, 2022). No measured shift was compared for Ra.", "limits": "There is no silicon channel, gate metal or fixed charge, and the layer was put at the interface by hand. The potentials have no explicit long-range electrostatics. PET-MAD's energies favour large dipoles more than r²SCAN's do, so it probably exaggerates differences between layers. The slab's free faces can set its gap. The melt's height is fixed by an assumed volume for each oxide, which the added thickness mostly repeats.", "note": "This is one small glass. Its step scatters from glass to glass by 0.6 to 1.2 V, depending on the layer, so only the mean of many is a prediction. A state's shares are as the DFT code divides it among the atoms, and another division would give other shares.", "zero_of_the_shifts": "The blank only adds HfO₂ to HfO₂, which should shift nothing, yet its vacuum step lies 0.26 ± 0.05 V from that of the stack with no layer, for an unknown cause. So the zero of these shifts is unsure by about that much, and those from the blank were mostly more negative than the measured ones.", "threshold_shift_of_all_cells_V": {"mean": -0.494, "standard_error": 0.077, "cells": 127, "mean_from_the_stack_with_no_layer": -0.227}, "r2SCAN": {"vacuum_step_hafnia_less_silica_eV": -2.23, "slab_gap_eV": 3.247, "highest_filled_state_shares": {"O": 0.95, "Si": 0.05, "Hf": 0.0, "Ra": 0.0, "Al": 0.0}, "lowest_empty_state_shares": {"O": 0.38, "Si": 0.0, "Hf": 0.61, "Ra": 0.0, "Al": 0.0}, "threshold_shift_V": 0.642, "largest_force_left_eV_per_angstrom": 0.091, "dopants": {"Al": {"effective_coordination_number": 4.21, "oxygen_bond_angstrom": 1.797, "share_of_its_oxygens_on_Si": 0.33, "share_of_its_oxygens_on_Hf": 0.73}, "Ra": {"effective_coordination_number": 6.87, "oxygen_bond_angstrom": 2.871, "share_of_its_oxygens_on_Si": 0.29, "share_of_its_oxygens_on_Hf": 0.71}}, "Si_O_Si_bridges": 44, "oxygens_on_one_Si": 9, "O_O_bonds": 0}, "structure_from_the_learned_potentials": {"cell_angstrom": [10.5, 10.5, 29.0], "elements": "O Si O O Si O O O O O O O Si Si O O Si Si O O Si O O O O O O Si Si O Si Si O Si Si Si O Si O O O Si Si O O O O O Si Si O O Si Si O O O O O O Si O O O O Si O O O O Si O O O O Hf O O Hf O O O O O O O Hf O O O O O O Hf O O O O Hf O O O Hf Hf O O Hf Hf O O O O O O O O Hf O Hf O Hf Hf O Hf O Hf O Hf O Hf Hf O Hf O O Hf O Hf Hf O O Hf O Hf O O O Ra Ra O Al Al Al Ra Ra O O O O Al O O", "tags": "111010100010011100000100100111111011000101011111000100100001010010110010122222112211112221212122112212111122211111121222122221212111212122211211111111111111111111", "positions_angstrom": [[0.624, 6.388, 11.408], [2.205, 6.308, 11.016], [0.601, 1.278, 9.485], [10.174, 3.996, 5.161], [5.55, 2.823, 11.258], [6.128, 1.006, 5.639], [5.938, 1.588, 10.261], [4.032, 7.667, 8.263], [0.287, 7.834, 7.477], [8.171, 8.088, 7.827], [5.294, 9.708, 14.747], [9.475, 1.37, 5.552], [5.433, 10.312, 6.534], [3.421, 3.872, 9.442], [9.753, 8.935, 9.827], [10.11, 9.347, 12.255], [9.619, 8.668, 8.227], [2.504, 10.096, 6.795], [2.319, 4.42, 5.54], [2.261, 8.677, 5.993], [0.765, 8.012, 5.933], [6.925, 7.182, 9.923], [1.303, 0.606, 6.422], [10.314, 9.224, 5.322], [7.558, 9.509, 11.065], [5.412, 8.695, 6.216], [7.575, 3.194, 5.463], [2.969, 1.826, 12.949], [5.702, 8.339, 13.977], [4.822, 3.946, 10.29], [6.309, 8.45, 10.812], [9.607, 1.891, 9.768], [9.823, 3.586, 9.732], [4.936, 7.294, 6.958], [2.734, 7.12, 13.821], [2.045, 1.138, 10.282], [6.409, 2.52, 7.766], [6.594, 1.3, 8.827], [6.242, 6.45, 7.406], [2.798, 10.252, 10.604], [8.523, 5.543, 8.385], [9.14, 9.882, 11.034], [10.264, 0.127, 6.206], [8.232, 1.361, 9.058], [2.922, 2.336, 9.583], [2.907, 0.472, 13.862], [2.985, 6.145, 12.505], [4.99, 9.066, 10.143], [9.132, 2.937, 5.87], [0.816, 5.0, 5.794], [6.099, 10.469, 8.016], [2.445, 4.954, 10.177], [6.217, 2.586, 6.14], [9.75, 4.507, 8.259], [0.52, 1.517, 14.859], [9.269, 3.171, 7.474], [0.504, 5.069, 7.392], [4.152, 6.164, 6.082], [0.719, 6.55, 5.229], [2.632, 7.692, 10.344], [3.755, 4.588, 6.312], [2.085, 6.378, 15.064], [2.544, 9.824, 8.387], [3.454, 4.271, 7.876], [9.543, 6.944, 13.6], [7.463, 6.754, 8.398], [6.623, 3.502, 12.231], [9.336, 1.022, 11.194], [3.888, 0.28, 6.392], [4.923, 3.544, 5.814], [3.44, 8.877, 9.496], [9.679, 10.195, 7.669], [3.333, 1.428, 16.548], [2.697, 2.389, 21.819], [10.472, 2.381, 22.013], [4.101, 7.63, 22.309], [2.73, 0.632, 23.77], [7.981, 0.632, 23.77], [9.705, 4.164, 17.408], [4.271, 7.49, 14.305], [10.465, 5.877, 22.018], [7.975, 4.131, 23.784], [2.699, 3.088, 13.962], [6.913, 3.929, 19.915], [8.344, 5.738, 18.293], [1.752, 9.55, 15.68], [9.348, 4.128, 22.309], [2.725, 4.129, 23.779], [0.291, 0.626, 23.828], [0.554, 4.337, 15.844], [2.689, 5.875, 21.822], [8.32, 4.676, 15.887], [7.939, 5.875, 21.823], [7.051, 5.915, 19.896], [7.948, 2.391, 21.823], [10.472, 9.375, 22.01], [6.73, 0.795, 19.271], [5.167, 5.663, 19.27], [1.439, 2.38, 23.401], [7.978, 7.628, 23.774], [3.842, 9.246, 17.763], [5.537, 7.635, 23.839], [4.825, 7.328, 18.171], [1.913, 2.744, 15.823], [9.026, 7.31, 16.442], [8.606, 2.527, 17.758], [4.101, 4.132, 22.308], [6.69, 2.383, 23.406], [5.218, 9.38, 22.017], [4.068, 0.516, 20.226], [9.155, 0.645, 20.233], [0.599, 5.744, 18.027], [8.86, 7.462, 20.232], [3.142, 4.192, 16.486], [8.776, 9.151, 18.274], [0.287, 7.629, 23.834], [0.826, 10.21, 14.008], [5.541, 0.632, 23.831], [9.353, 7.626, 22.306], [5.534, 4.131, 23.837], [7.598, 9.586, 19.767], [4.107, 0.633, 22.305], [2.726, 7.628, 23.776], [6.685, 5.88, 23.409], [5.222, 2.384, 22.016], [8.035, 2.291, 19.655], [5.215, 5.883, 22.022], [2.809, 9.701, 19.642], [2.696, 9.379, 21.82], [2.178, 6.263, 19.606], [9.77, 7.411, 18.469], [6.381, 7.97, 19.389], [1.438, 9.376, 23.401], [9.784, 3.665, 19.98], [7.948, 9.379, 21.821], [1.089, 2.659, 19.906], [0.284, 4.127, 23.835], [9.358, 0.628, 22.304], [6.688, 9.38, 23.403], [0.853, 2.796, 17.864], [5.981, 6.496, 16.789], [1.434, 5.875, 23.405], [3.618, 7.698, 20.096], [3.622, 10.13, 15.831], [1.476, 0.708, 19.478], [1.675, 8.26, 13.291], [1.746, 1.706, 11.863], [5.004, 4.579, 14.147], [9.553, 4.25, 13.342], [9.646, 9.553, 14.859], [8.83, 8.009, 14.814], [7.668, 6.156, 16.573], [0.15, 7.662, 12.482], [4.642, 2.953, 18.506], [10.263, 0.345, 17.224], [4.398, 2.196, 12.286], [7.07, 7.739, 14.626], [5.878, 8.094, 12.367], [2.378, 4.181, 19.799], [1.935, 5.532, 16.586], [3.002, 6.447, 17.798], [1.043, 7.98, 19.334]]}, "structure_after_r2SCAN": {"cell_angstrom": [10.5, 10.5, 29.0], "elements": "O Si O O Si O O O O O O O Si Si O O Si Si O O Si O O O O O O Si Si O Si Si O Si Si Si O Si O O O Si Si O O O O O Si Si O O Si Si O O O O O O Si O O O O Si O O O O Si O O O O Hf O O Hf O O O O O O O Hf O O O O O O Hf O O O O Hf O O O Hf Hf O O Hf Hf O O O O O O O O Hf O Hf O Hf Hf O Hf O Hf O Hf O Hf Hf O Hf O O Hf O Hf Hf O O Hf O Hf O O O Ra Ra O Al Al Al Ra Ra O O O O Al O O", "tags": "111010100010011100000100100111111011000101011111000100100001010010110010122222112211112221212122112212111122211111121222122221212111212122211211111111111111111111", "positions_angstrom": [[0.434, 6.311, 11.058], [2.035, 6.156, 10.806], [0.557, 1.208, 9.358], [10.174, 3.996, 5.161], [5.412, 2.714, 11.274], [6.128, 1.006, 5.639], [5.921, 1.551, 10.252], [4.032, 7.667, 8.263], [0.287, 7.834, 7.477], [8.171, 8.088, 7.827], [5.108, 9.436, 14.761], [9.475, 1.37, 5.552], [5.433, 10.312, 6.534], [3.324, 3.733, 9.385], [9.729, 8.919, 9.812], [9.968, 9.256, 12.147], [9.619, 8.668, 8.227], [2.504, 10.096, 6.795], [2.319, 4.42, 5.54], [2.261, 8.677, 5.993], [0.765, 8.012, 5.933], [6.916, 7.165, 9.92], [1.303, 0.606, 6.422], [10.314, 9.224, 5.322], [7.473, 9.553, 10.945], [5.412, 8.695, 6.216], [7.575, 3.194, 5.463], [2.826, 1.611, 12.826], [5.49, 8.12, 13.908], [4.647, 3.828, 10.336], [6.264, 8.434, 10.777], [9.61, 1.862, 9.701], [9.801, 3.555, 9.73], [4.936, 7.294, 6.958], [2.503, 6.891, 13.579], [2.007, 1.004, 10.14], [6.409, 2.52, 7.766], [6.594, 1.3, 8.827], [6.242, 6.45, 7.406], [2.695, 10.106, 10.598], [8.523, 5.543, 8.385], [9.052, 9.893, 10.957], [10.264, 0.127, 6.206], [8.225, 1.336, 9.022], [2.914, 2.161, 9.395], [2.682, 0.211, 13.675], [2.751, 5.908, 12.294], [4.922, 9.023, 10.148], [9.132, 2.937, 5.87], [0.816, 5.0, 5.794], [6.099, 10.469, 8.016], [2.236, 4.76, 10.025], [6.217, 2.586, 6.14], [9.75, 4.507, 8.259], [0.174, 1.279, 14.581], [9.269, 3.171, 7.474], [0.504, 5.069, 7.392], [4.152, 6.164, 6.082], [0.719, 6.55, 5.229], [2.57, 7.548, 10.226], [3.755, 4.588, 6.312], [1.902, 6.11, 14.814], [2.544, 9.824, 8.387], [3.454, 4.271, 7.876], [9.24, 6.778, 13.19], [7.463, 6.754, 8.398], [6.471, 3.426, 12.231], [9.321, 1.018, 11.142], [3.888, 0.28, 6.392], [4.923, 3.544, 5.814], [3.386, 8.8, 9.491], [9.679, 10.195, 7.669], [2.912, 1.177, 16.358], [2.054, 2.059, 21.449], [9.829, 2.051, 21.644], [3.459, 7.3, 21.939], [2.087, 0.302, 23.4], [7.338, 0.303, 23.4], [9.122, 4.013, 16.911], [4.045, 7.292, 14.016], [9.822, 5.547, 21.648], [7.332, 3.802, 23.414], [2.5, 2.814, 13.872], [6.366, 3.624, 19.542], [7.789, 5.515, 17.87], [1.443, 9.291, 15.508], [8.705, 3.798, 21.939], [2.082, 3.799, 23.409], [-0.352, 0.296, 23.458], [0.122, 4.144, 15.489], [2.046, 5.545, 21.452], [7.738, 4.526, 15.442], [7.296, 5.545, 21.454], [6.508, 5.608, 19.477], [7.305, 2.061, 21.453], [9.829, 9.046, 21.64], [6.188, 0.519, 18.807], [4.611, 5.353, 18.921], [0.796, 2.05, 23.031], [7.335, 7.298, 23.404], [3.375, 8.967, 17.523], [4.894, 7.305, 23.469], [4.277, 7.039, 17.865], [1.492, 2.499, 15.615], [8.796, 6.94, 16.095], [8.054, 2.378, 17.357], [3.458, 3.802, 21.938], [6.047, 2.053, 23.036], [4.575, 9.05, 21.647], [3.451, 0.184, 19.886], [8.543, 0.326, 19.858], [0.066, 5.429, 17.76], [8.296, 7.139, 19.881], [2.653, 3.934, 16.365], [8.15, 8.797, 17.869], [-0.356, 7.299, 23.464], [0.567, 9.977, 13.849], [4.898, 0.302, 23.461], [8.71, 7.296, 21.936], [4.891, 3.802, 23.468], [7.018, 9.306, 19.364], [3.464, 0.304, 21.935], [2.083, 7.298, 23.406], [6.042, 5.551, 23.039], [4.58, 2.054, 21.646], [7.495, 2.028, 19.236], [4.572, 5.553, 21.653], [2.187, 9.367, 19.277], [2.053, 9.049, 21.451], [1.614, 5.936, 19.263], [9.258, 7.132, 18.14], [5.807, 7.675, 19.093], [0.795, 9.046, 23.031], [9.19, 3.349, 19.695], [7.305, 9.049, 21.452], [0.499, 2.364, 19.501], [-0.359, 3.797, 23.465], [8.715, 0.298, 21.934], [6.045, 9.05, 23.033], [0.272, 2.537, 17.511], [5.465, 6.283, 16.483], [0.791, 5.546, 23.035], [3.043, 7.377, 19.783], [3.287, 9.91, 15.65], [0.881, 0.397, 19.113], [1.44, 8.026, 13.084], [1.694, 1.641, 11.662], [4.692, 4.378, 14.222], [9.059, 4.057, 12.862], [9.342, 9.277, 14.633], [8.628, 7.716, 14.514], [7.163, 6.093, 16.068], [-0.062, 7.515, 12.189], [4.068, 2.563, 18.367], [9.598, 0.139, 16.888], [4.312, 1.975, 12.274], [6.816, 7.348, 14.578], [5.906, 8.082, 12.339], [1.828, 3.861, 19.491], [1.465, 5.271, 16.279], [2.432, 6.24, 17.49], [0.507, 7.718, 19.02]]}, "run_times": ["melt and quench of 2 cells with the learned potential PET-MAD, 64 runs (162 atoms): 1,942 to 4,843 s each on 4 vCPUs (AMD EPYC, Intel Xeon).", "r²SCAN relaxation, 128 runs (162 atoms): 213 to 3,487 s each on 16 vCPUs (AMD EPYC, Intel Xeon).", "HSE06 single point, 4 runs (162 atoms): 489 to 642 s each on 16 vCPUs (AMD EPYC)."]}